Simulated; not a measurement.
{"formula": "C14H13NO3S", "space_group": "P-1", "property": "electric field gradients and quadrupole couplings", "method": {"name": "r²SCAN+rVV10", "program": "dft", "known_error": "In our tests on 74 crystals, 83 quadrupole couplings of various elements lay typically 10% from the measured ones, and within 25% four times in five, though small ones can be far off."}, "notes": ["The gradients are for atoms at rest. Vzz is the tensor's principal value of largest size. A coupling is the size of eQVzz/h, for the isotope's tabulated quadrupole moment Q (Stone, IAEA, INDC(NDS)-0833, 2021). A site's number counts its element's sites in the structure's order.", "Our tests had no ²H, and no ¹⁴N in a molecule. Where water or a CH₃, NH₃ or NH₄ group turns, a measured coupling is an average, and can be far smaller.", "The remaining notes are on the crystal's structure and ground state.", "In a crystal of molecules, the gap in r²SCAN+rVV10 was typically 35 to 45% narrower than by G₀W₀ in our tests."], "caution": "Some of these results are doubtful; see the notes after them.", "structure": {"cell": {"a": 5.333, "b": 10.231, "c": 10.981, "alpha": 85.43, "beta": 83.12, "gamma": 80.56}, "sites": [["C", "2i", 0.0113, 0.3904, 0.2647], ["C", "2i", 0.0732, 0.7487, 0.5503], ["C", "2i", 0.1223, 0.7027, 0.6695], ["C", "2i", 0.1181, 0.3, 0.501], ["C", "2i", 0.199, 0.4401, 0.3177], ["C", "2i", 0.2265, 0.8428, 0.4757], ["C", "2i", 0.2254, 0.0477, 0.1522], ["C", "2i", 0.2516, 0.393, 0.4366], ["C", "2i", 0.2469, 0.9275, 0.0984], ["C", "2i", 0.3474, 0.5417, 0.2568], ["C", "2i", 0.354, 0.1486, 0.8137], ["C", "2i", 0.3784, 0.0281, 0.7601], ["C", "2i", 0.4115, 0.0693, 0.2237], ["C", "2i", 0.4566, 0.8305, 0.1168], ["H", "2i", 0.0373, 0.577, 0.827], ["H", "2i", 0.0641, 0.1251, 0.1385], ["H", "2i", 0.1049, 0.9217, 0.4275], ["H", "2i", 0.1047, 0.9082, 0.0425], ["H", "2i", 0.1605, 0.2664, 0.5936], ["H", "2i", 0.1593, 0.5587, 0.0955], ["H", "2i", 0.2696, 0.7383, 0.7118], ["H", "2i", 0.1933, 0.2264, 0.8018], ["H", "2i", 0.2323, 0.0106, 0.7055], ["H", "2i", 0.3412, 0.8882, 0.5314], ["H", "2i", 0.3579, 0.7894, 0.4056], ["H", "2i", 0.3955, 0.4311, 0.479], ["H", "2i", 0.3917, 0.1632, 0.2658], ["O", "2i", 0.2564, 0.3848, 0.9564], ["O", "2i", 0.3591, 0.7009, 0.9362], ["O", "2i", 0.4903, 0.4152, 0.6953], ["N", "2i", 0.2935, 0.5903, 0.1393], ["S", "2i", 0.4818, 0.6793, 0.0473]], "relaxed_in": "r²SCAN+rVV10", "starting_structure": "a measured one from the Crystallography Open Database"}, "values": {"sites": {"C1": {"Vzz_1e21_V_per_m2": 3.31, "asymmetry": 0.1}, "C2": {"Vzz_1e21_V_per_m2": 3.53, "asymmetry": 0.25}, "C3": {"Vzz_1e21_V_per_m2": 2.6, "asymmetry": 0.12}, "C4": {"Vzz_1e21_V_per_m2": 2.62, "asymmetry": 0.23}, "C5": {"Vzz_1e21_V_per_m2": 1.76, "asymmetry": 0.97}, "C6": {"Vzz_1e21_V_per_m2": 0.69, "asymmetry": 0.46}, "C7": {"Vzz_1e21_V_per_m2": 3.0, "asymmetry": 0.07}, "C8": {"Vzz_1e21_V_per_m2": 3.62, "asymmetry": 0.16}, "C9": {"Vzz_1e21_V_per_m2": 3.07, "asymmetry": 0.19}, "C10": {"Vzz_1e21_V_per_m2": 3.35, "asymmetry": 0.92}, "C11": {"Vzz_1e21_V_per_m2": 3.18, "asymmetry": 0.21}, "C12": {"Vzz_1e21_V_per_m2": 2.85, "asymmetry": 0.13}, "C13": {"Vzz_1e21_V_per_m2": 3.57, "asymmetry": 0.01}, "C14": {"Vzz_1e21_V_per_m2": -2.24, "asymmetry": 0.16}, "H1": {"Vzz_1e21_V_per_m2": 2.85, "asymmetry": 0.09, "isotope": "2H", "quadrupole_coupling_size_MHz": 0.197, "highest_NQR_line_MHz": 0.152}, "H2": {"Vzz_1e21_V_per_m2": 2.81, "asymmetry": 0.06, "isotope": "2H", "quadrupole_coupling_size_MHz": 0.194, "highest_NQR_line_MHz": 0.148}, "H3": {"Vzz_1e21_V_per_m2": 2.83, "asymmetry": 0.03, "isotope": "2H", "quadrupole_coupling_size_MHz": 0.195, "highest_NQR_line_MHz": 0.148}, "H4": {"Vzz_1e21_V_per_m2": 2.88, "asymmetry": 0.06, "isotope": "2H", "quadrupole_coupling_size_MHz": 0.199, "highest_NQR_line_MHz": 0.152}, "H5": {"Vzz_1e21_V_per_m2": 2.9, "asymmetry": 0.06, "isotope": "2H", "quadrupole_coupling_size_MHz": 0.201, "highest_NQR_line_MHz": 0.153}, "H6": {"Vzz_1e21_V_per_m2": 3.44, "asymmetry": 0.21, "isotope": "2H", "quadrupole_coupling_size_MHz": 0.237, "highest_NQR_line_MHz": 0.19}, "H7": {"Vzz_1e21_V_per_m2": 2.89, "asymmetry": 0.06, "isotope": "2H", "quadrupole_coupling_size_MHz": 0.199, "highest_NQR_line_MHz": 0.153}, "H8": {"Vzz_1e21_V_per_m2": 2.86, "asymmetry": 0.05, "isotope": "2H", "quadrupole_coupling_size_MHz": 0.198, "highest_NQR_line_MHz": 0.151}, "H9": {"Vzz_1e21_V_per_m2": 2.89, "asymmetry": 0.06, "isotope": "2H", "quadrupole_coupling_size_MHz": 0.2, "highest_NQR_line_MHz": 0.153}, "H10": {"Vzz_1e21_V_per_m2": 2.83, "asymmetry": 0.04, "isotope": "2H", "quadrupole_coupling_size_MHz": 0.195, "highest_NQR_line_MHz": 0.148}, "H11": {"Vzz_1e21_V_per_m2": 2.72, "asymmetry": 0.02, "isotope": "2H", "quadrupole_coupling_size_MHz": 0.188, "highest_NQR_line_MHz": 0.142}, "H12": {"Vzz_1e21_V_per_m2": 2.88, "asymmetry": 0.03, "isotope": "2H", "quadrupole_coupling_size_MHz": 0.199, "highest_NQR_line_MHz": 0.151}, "H13": {"Vzz_1e21_V_per_m2": 2.85, "asymmetry": 0.06, "isotope": "2H", "quadrupole_coupling_size_MHz": 0.197, "highest_NQR_line_MHz": 0.151}, "O1": {"Vzz_1e21_V_per_m2": 11.8, "asymmetry": 0.16, "isotope": "17O", "quadrupole_coupling_size_MHz": 7.29, "highest_NQR_line_MHz": 2.18}, "O2": {"Vzz_1e21_V_per_m2": 12.1, "asymmetry": 0.1, "isotope": "17O", "quadrupole_coupling_size_MHz": 7.49, "highest_NQR_line_MHz": 2.24}, "O3": {"Vzz_1e21_V_per_m2": -15.6, "asymmetry": 0.08, "isotope": "17O", "quadrupole_coupling_size_MHz": 9.66, "highest_NQR_line_MHz": 2.9}, "N": {"Vzz_1e21_V_per_m2": -8.92, "asymmetry": 0.38, "Vzz_axis": "at 86° to the line to its nearest atom, an H", "isotope": "14N", "quadrupole_coupling_size_MHz": 4.41, "highest_NQR_line_MHz": 3.73}, "S": {"Vzz_1e21_V_per_m2": 5.93, "asymmetry": 0.2, "isotope": "33S", "quadrupole_coupling_size_MHz": 9.95, "highest_NQR_line_MHz": 5.01}}}, "ground_state": {"method": "r²SCAN+rVV10", "program": "dft", "energy_above_hull_meV_per_atom": 205, "magnetic_order": "none"}, "notes_on_the_results": {"notes": ["By Löwdin's projections, N's p orbital along the axis of Vzz holds 1.69 electrons, and the two across it 1.26 each on average. These counts move charge from anions to cations, so they compare only between sites with like neighbours, and to about 0.03 electron. In our tests such counts followed large changes of a gradient, but not always those of about 10%.", "Where the asymmetry is near 1, Vzz's sign and axis say little.", "The remaining notes are on the crystal's structure and ground state.", "Its volume ends 8% smaller than in the measured structure from which it began. The calculation leaves out thermal and zero-point expansion."]}, "run_times": {"this_property": ["r²SCAN+rVV10 single point with electric field gradients (64 atoms, 72 k-points): 40 s on 16 vCPUs (Intel Xeon).", "r²SCAN+rVV10 single point (64 atoms, 72 k-points): 49 s on 16 vCPUs (Intel Xeon).", "Together these used 24 vCPU-minutes."]}}